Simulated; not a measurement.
{"formula": "Mg8NiZn2", "space_group": "C2/m", "property": "Bader charges", "method": {"name": "r²SCAN, with Bader's analysis of the density", "program": "our DFT code", "known_error": "In our tests on over 100 crystals, our DFT code's and VASP's mean charges of an element differed by 0.01 e in the median, and by about 0.3 e at most, in perchlorates, where our DFT code's match a calculation with all the electrons."}, "notes": ["A Bader charge is not an oxidation state: in a salt it's usually smaller, and in an alloy it also counts how the atoms share the space.", "Our own script averages the atoms' charges, and gives any maximum of the density on a bond between two like atoms of a non-metal or metalloid to those atoms.", "Electrons between the atoms, as in an electride, count as an atom's unless the density has a maximum there."], "structure": {"cell": {"a": 15.233, "b": 4.597, "c": 6.493, "beta": 112.84}, "sites": [["Mg", "4i", 0.102, 0, 0.4258], ["Mg", "4i", 0.1574, 0, 0.9292], ["Mg", "4i", 0.3124, 0, 0.7441], ["Mg", "4i", 0.4813, 0, 0.2149], ["Ni", "2a", 0, 0, 0], ["Zn", "4i", 0.3192, 0, 0.3214]], "relaxed_in": "r²SCAN", "starting_structure": "a calculated one from the Alexandria database"}, "values": {"mean_charges_e": {"Mg": 1.36, "Ni": -4.5, "Zn": -3.2}, "mean_basin_volumes_Å3": {"Mg": 8.4, "Ni": 51.8, "Zn": 45.4}}, "ground_state": {"method": "r²SCAN", "program": "our DFT code", "energy_above_hull_meV_per_atom": 66, "magnetic_order": "none"}, "run_times": {"this_property": ["Our DFT code, r²SCAN single point with Bader charges (11 atoms, 432 k-points): 16 s on 16 vCPUs (AMD EPYC)."]}}